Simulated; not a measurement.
{"formula": "ZrZn11", "space_group": "I4_1/amd", "property": "Bader charges", "method": {"name": "r²SCAN, with Bader's analysis of the density", "program": "our DFT code", "known_error": "In our tests on over 100 crystals, our DFT code's and VASP's mean charges of an element differed by 0.01 e in the median, and by about 0.3 e at most, in perchlorates, where our DFT code's match a calculation with all the electrons."}, "notes": ["Sites are numbered by element in the order of the structure's list, and are given only where an element's atoms differ by 0.05 e or more.", "A Bader charge is not an oxidation state: in a salt it's usually smaller, and in an alloy it also counts how the atoms share the space.", "Our own script averages the atoms' charges, and gives any maximum of the density on a bond between two like atoms of a non-metal or metalloid to those atoms.", "Electrons between the atoms, as in an electride, count as an atom's unless the density has a maximum there."], "structure": {"origin_choice": 2, "cell": {"a": 10.289, "c": 6.653}, "sites": [["Zr", "4a", 0, 0.75, 0.125], ["Zn", "4b", 0, 0.25, 0.375], ["Zn", "8d", 0, 0, 0.5], ["Zn", "32i", 0.1205, 0.0464, 0.1739]], "relaxed_in": "r²SCAN", "starting_structure": "a calculated one from the Alexandria database"}, "values": {"mean_charges_e": {"Zr": 1.44, "Zn": -0.13}, "charges_of_unlike_sites_e": {"Zn1": 0.04, "Zn2": -0.13, "Zn3": -0.15}, "mean_basin_volumes_Å3": {"Zr": 17.7, "Zn": 14.4}}, "ground_state": {"method": "r²SCAN", "program": "our DFT code", "energy_above_hull_meV_per_atom": 45, "magnetic_order": "none"}, "run_times": {"this_property": ["Our DFT code, r²SCAN single point with Bader charges (24 atoms, 256 k-points): 17 s on 16 vCPUs (AMD EPYC)."]}}